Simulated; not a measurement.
{"formula": "MnGeTeO6", "space_group": "P-31c", "property": "magnetic ground state among collinear orders", "method": {"name": "r²SCAN+U (U = 1.7 eV on Mn)", "program": "dft", "known_error": "On oxides and halides with a U in our tests, it told rightly whether a magnet has a net moment or is an antiferromagnet in 158 of 184, missed measured ordered moments by 0.3 μB on average, and gave an order to 10 of 11 that really have none. Its competing phases and elements may have used any of our builds. Put on one zero, their energies agreed within 0.13 meV per atom in nine of ten, but about one magnetic run in fifty ended in another state."}, "notes": ["The moments are spins alone, and a site's is that within a sphere whose radius is about 0.4 of its atom's shortest bond.", "The values with spin–orbit coupling rest on a further run, with no atom moved and the spins started along c. All the others leave it out.", "In our tests on oxides of divalent Mn or Ni, the gap in r²SCAN with a U was mostly too narrow, by up to 1.8 eV."], "caution": "Some of these results are doubtful; see the notes after them.", "structure": {"cell": {"a": 5.012, "c": 9.389}, "sites": [["Mn", "2b", 0, 0, 0], ["Ge", "2c", "1/3", "2/3", 0.25], ["Te", "2d", "2/3", "1/3", 0.25], ["O", "12i", 0.0046, 0.3655, 0.1383]], "relaxed_in": "r²SCAN+U (U = 1.7 eV on Mn)", "starting_structure": "a calculated one from the Alexandria database"}, "values": {"magnetic_order": "antiferromagnetic", "kind_of_order_is_decided_in_this_method": true, "net_moment_μB_per_formula_unit": 0.0, "site_moments_μB": {"Mn": [4.35, -4.35]}, "with_spin_orbit": {"sizes_of_spin_moments_μB": {"Mn": 4.35}}, "without_it_on_the_same_k_points": {"sizes_of_spin_moments_μB": {"Mn": 4.35}}, "list_of_orders": [{"order": "the ground state's order (spins opposed in all of the Mn–Mn pairs at 4.69 Å and none at 5.01 Å)", "energy_meV_per_magnetic_atom": -4.0}, {"order": "spins opposed in none of the Mn–Mn pairs at 4.69 Å and 2/3 at 5.01 Å", "energy_meV_per_magnetic_atom": -3.2}, {"order": "spins opposed in half of the Mn–Mn pairs at 4.69 Å and 2/3 at 5.01 Å", "energy_meV_per_magnetic_atom": -2.9}, {"order": "spins opposed in all of the Mn–Mn pairs at 4.69 Å and 2/3 at 5.01 Å", "energy_meV_per_magnetic_atom": -2.6}, {"order": "parallel spins", "energy_meV_per_magnetic_atom": 0}]}, "ground_state": {"method": "r²SCAN+U", "program": "dft", "energy_above_hull_meV_per_atom": 0}, "notes_on_the_results": {"notes": ["By their coarse meshes of k-points, the list's energies can be several meV off.", "Spins are opposed in all of the Mn–Mn pairs at 4.69 Å and in none at 5.01 Å. The spins form alternating (001) layers, 4.7 Å apart.", "This is the lowest state found from seven collinear starts. The list's distances and energies, per Mn, are from rougher runs with fewer k-points, on the structure relaxed from parallel spins. With the full k-points, and relaxed only where that promised a gain, this state lies 4.0 meV per Mn below parallel spins. Relaxing this order promised next to no gain, so its structure is the one to which the parallel start relaxed. In rougher runs, whose k-points may differ, another magnetic order lies only 1.4 meV per Mn above the one that is given, and has a gap in r²SCAN+U that is about 0.4 eV narrower. The list leaves out further states, from −2.0 up."]}}